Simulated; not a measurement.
{"formula": "TmPO4", "space_group": "I4_1/amd", "property": "relaxed structure and ground state", "method": {"name": "r²SCAN+rVV10", "program": "our DFT code", "in_general": "The crystal is relaxed with density functional theory in our DFT code, a plane-wave PAW code, using r²SCAN+rVV10, with spin. That is r²SCAN, a meta-GGA functional, with the nonlocal rVV10 term for dispersion forces. DFT starts from a learned potential's guess (PET-MAD or PET-OMat) where that lies near the starting structure, and from the starting structure too where the guess goes far. A few collinear magnetic orders are tried wherever a moment survives, and the relaxation keeps the starting symmetry unless such an order lowers it. All this is at 0 K, for perfectly ordered crystals, without zero-point energy, spin–orbit coupling or a Hubbard U.", "caveats": ["Holding 4f in the core leaves false steps in formation energy. Beyond La's own error against measurement, our sesquioxides in plain r²SCAN are bound too weakly by 0.4 eV for each Pr, 0.25 for Nd and 0.1 for Sm, and too strongly by up to 0.1 for Tb to Er and 0.2 for Tm.", "The steps are smaller in alloys. The energy above competing phases mostly cancels these steps. A frozen 4f shell overstates the lanthanides' contraction. In our r²SCAN tests against measured cells, insulators' volumes were typically 2% too large with Pr or Nd and 1 to 2% too small with Dy to Tm, against 0.5% too large with Y, La or Lu.", "Our PAW files hold the 4f electrons of Tm in the core, as those of a trivalent ion, so its 4f moments and levels are left out unless a method treats that shell by name."]}, "notes": ["Tm is calculated as trivalent, with its 4f electrons held in the core, so their moment and levels are left out. Its PAW file is pslibrary's, regenerated by Quantum ESPRESSO 7.5's atomic code with an added f projector that was set by agreement with VASP.", "Holding 4f in the core leaves false steps in formation energy. Beyond La's own error against measurement, our sesquioxides in plain r²SCAN are bound too weakly by 0.4 eV for each Pr, 0.25 for Nd and 0.1 for Sm, and too strongly by up to 0.1 for Tb to Er and 0.2 for Tm. Gd's and Lu's, with 4f in the valence, are 0.15 and 0.2 too weak on that scale. The steps are smaller in alloys. The energy above competing phases mostly cancels these steps. A frozen 4f shell overstates the lanthanides' contraction. In our r²SCAN tests against measured cells, insulators' volumes were typically 2% too large with Pr or Nd and 1 to 2% too small with Dy to Tm, against 0.5% too large with Y, La or Lu."], "values": {"volume_Å3_per_atom": 11.36, "density_g_per_cm3": 6.43, "band_gap_eV": 6.98, "least_direct_gap_eV": 6.98, "magnetic_order_without_4f_moments": "none"}, "structure": {"origin_choice": 2, "cell": {"a": 6.775, "c": 5.94}, "sites": [["Tm", "4a", 0, 0.75, 0.125], ["P", "4b", 0, 0.25, 0.375], ["O", "16h", 0, 0.0729, 0.2128]], "relaxed_in": "r²SCAN+rVV10", "starting_structure": "a measured one from the Crystallography Open Database", "before_relaxation": {"space_group": "I4_1/amd", "origin_choice": 2, "cell": {"a": 6.829, "c": 5.98}, "sites": [["Tm", "4a", 0, 0.75, 0.125], ["P", "4b", 0, 0.25, 0.375], ["O", "16h", 0, 0.072, 0.213]]}}, "measured": ["Measured at an unlisted temperature: a = 6.829 Å and c = 5.980 Å (Ni et al., American Mineralogist 80, 21, 1995; COD 9001659). The relaxed volume is 2.2% smaller. In the measured cell, the relaxed fractional coordinates put every atom within 0.01 Å of its measured place."], "notes_on_the_results": {"notes": ["Relaxed TmPO₄: space group I4_1/amd, 12 atoms in the primitive cell, 11.36 Å³ per atom, 6.43 g/cm³", "Neighbours: Tm has 8 O (4 at 2.25 and 4 at 2.34 Å) [distorted TmO₈ triangular dodecahedron]. P has 4 O at 1.54 Å. O has 1 P at 1.54 Å and 2 Tm at 2.25 and 2.34 Å. The shortest Tm–Tm distance is 3.70 Å.", "Formation energy: −3.407 eV per atom, from hcp Tm (space group P6_3/mmc), black P (space group Cmce; measured enthalpies start from red P or else from white P, which lies higher) and O₂ molecules.", "Magnetism: no moments survive from a start with parallel spins. Tm's 4f moment is left out, since its 4f electrons are held in the core.", "Band gap (r²SCAN+rVV10): 6.98 eV, direct, at Γ."]}, "run_times": {"this_calculation": ["Our DFT code, r²SCAN+rVV10 single point, 2 runs (12 atoms): 7 s (4×4×4 k-mesh, spin-polarised) and 7 s (256 k-points) on 4 vCPUs (AMD EPYC).", "Our DFT code, r²SCAN+rVV10 relaxation (12 atoms, 4×4×4 k-mesh, 6 steps): 10 s on 4 vCPUs (AMD EPYC).", "Our DFT code, r²SCAN+rVV10 single point with band energies, 2 runs (12 atoms, 4×4×4 k-mesh): 4 s (bands at 3 k-points) and 6 s (bands at 50 k-points) on 4 vCPUs (AMD EPYC).", "Together these used 2.3 vCPU-minutes."]}}